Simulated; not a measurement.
{"material": "amorphous Sc₀.₇B₀.₃O₀.₉₁N₀.₃₉ on GaN", "family": "amorphous insulators on GaN and silicon carbide", "design": {"channel": "GaN", "host": "Sc", "guest": "B", "share": 0.3, "nitrogen": 0.3}, "what": "one periodic stack of amorphous Sc₀.₇B₀.₃O₀.₉₁N₀.₃₉ and GaN(0001), with two interfaces", "formula": "Ga120Sc37B16H18N143O54", "method": "Quenched from the melt with the learned potential PET-MAD, and partly relaxed in r²SCAN with the channel's inner planes held. The barriers use this stack's line-up, HSE06 edges for the channel, and dielectric-dependent PBE0 edges for the vibrating glass. The channel is two mirrored halves, whose backs are capped with hydrogen and face each other across a gap.", "check_against_measurements": {"summary": "Barriers for holes were compared with 18 photoemission values from three groups, mostly of simple oxides on GaN. A change of insulator within one group's values was 0.63 eV off, against 1.03 eV for predicting no change, but among the metal oxides alone it was hardly better than predicting no change. Barriers for electrons failed the same check (1.6 eV off, no better than no change), and oxynitrides, the interface's own dipole and the other properties are unchecked.", "properties": {"barrier for holes": {"bar": "missed, with an error in a change of 0.63 eV, where 0.5 was allowed and predicting no change gives 1.03", "least_change_taken_as_resolved": "0.65 eV"}}, "failed": {"barrier for electrons": "an error in a change of 1.63 eV, against a bar of 0.50 and 1.60 for predicting no change"}}, "known_limit": "Against 12 measured cases on GaN and SiC, ten of this method's conduction edges were within about 0.8 eV, as often high as low. MgO's was about 3 eV too low, and that of an oxide of Al and Ti 1.5 eV too high. So a change in the barrier for electrons between insulators was no better than predicting none.", "caveats": ["By our own rule, a cell is partly crystallised if its cations' strongest Bragg peak is over half a perfect crystal's. Glassy ones have 0.15 to 0.4 of it, and some lie between.", "The hybrid's gaps of these glasses can miss those of real films by about 2 eV either way. Silica's is 9.9 eV against a measured 8.9 (Afanas'ev and Stesmans, 2000), and MgO's barriers on GaN are 2.3 eV for holes and 0.1 for electrons, against a measured 1.2 and 2.8 (Supardan and colleagues, 2019)."], "quench_ps": 13.8, "partly_crystallised": false, "strongest_bragg_peak_of_the_cations": 0.226, "barriers_ev": {"electrons": 2.387, "holes": -0.625}, "r2scan_gap_at_one_k_point_ev": 0.859, "largest_force_left_ev_angstrom": 0.052, "structure_from_learned_potential": {"lattice_angstrom": [[9.567, 5.524, 0.0], [-9.567, 5.524, 0.0], [0.0, 0.0, 46.512]], "sites_fractional": [["Ga", 0.0011, 0.4998, 0.6012], ["Ga", 0.1642, 0.8316, 0.6046], ["Ga", 0.0034, 0.0027, 0.6013], ["Ga", 0.1632, 0.3304, 0.6035], ["Ga", 0.3314, 0.6662, 0.6053], ["Ga", 0.3276, 0.1642, 0.6045], ["Ga", 0.4971, 0.4987, 0.603], ["Ga", 0.6677, 0.8382, 0.603], ["Ga", 0.4998, 0.9999, 0.603], ["Ga", 0.66, 0.3299, 0.6021], ["Ga", 0.8305, 0.6686, 0.6045], ["Ga", 0.8302, 0.1679, 0.6016], ["N", 0.1674, 0.669, 0.5897], ["N", 0.3302, 0.998, 0.5902], ["N", 0.1668, 0.1686, 0.5887], ["N", 0.3302, 0.4996, 0.5901], ["N", 0.4979, 0.8318, 0.5902], ["N", 0.4942, 0.3305, 0.5896], ["N", 0.6642, 0.6678, 0.5898], ["N", 0.8356, 0.0018, 0.5891], ["N", 0.6632, 0.1663, 0.5884], ["N", 0.8307, 0.4997, 0.5902], ["N", 0.9997, 0.8331, 0.59], ["N", 0.9979, 0.3316, 0.5881], ["Ga", 0.1677, 0.6677, 0.5475], ["Ga", 0.3327, 0.9997, 0.5479], ["Ga", 0.1673, 0.1677, 0.547], ["Ga", 0.3328, 0.5002, 0.5478], ["Ga", 0.4994, 0.8327, 0.5477], ["Ga", 0.4987, 0.3327, 0.5474], ["Ga", 0.6665, 0.6668, 0.5476], ["Ga", 0.8336, 0.0001, 0.547], ["Ga", 0.6661, 0.1665, 0.5468], ["Ga", 0.833, 0.5001, 0.5475], ["Ga", 0.0003, 0.8329, 0.5475], ["Ga", 0.0001, 0.3329, 0.5467], ["N", 0.0, 0.5, 0.5336], ["N", 0.1667, 0.8333, 0.5336], ["N", 0.0, 0.0, 0.5336], ["N", 0.1667, 0.3333, 0.5336], ["N", 0.3333, 0.6667, 0.5336], ["N", 0.3333, 0.1667, 0.5336], ["N", 0.5, 0.5, 0.5336], ["N", 0.6667, 0.8333, 0.5336], ["N", 0.5, 0.0, 0.5336], ["N", 0.6667, 0.3333, 0.5336], ["N", 0.8333, 0.6667, 0.5336], ["N", 0.8333, 0.1667, 0.5336], ["Ga", 0.0, 0.5, 0.4916], ["Ga", 0.1667, 0.8333, 0.4916], ["Ga", 0.0, 0.0, 0.4916], ["Ga", 0.1667, 0.3333, 0.4916], ["Ga", 0.3333, 0.6667, 0.4916], ["Ga", 0.3333, 0.1667, 0.4916], ["Ga", 0.5, 0.5, 0.4916], ["Ga", 0.6667, 0.8333, 0.4916], ["Ga", 0.5, 0.0, 0.4916], ["Ga", 0.6667, 0.3333, 0.4916], ["Ga", 0.8333, 0.6667, 0.4916], ["Ga", 0.8333, 0.1667, 0.4916], ["N", 0.1667, 0.6667, 0.4778], ["N", 0.3333, 1.0, 0.4778], ["N", 0.1667, 0.1667, 0.4778], ["N", 0.3333, 0.5, 0.4778], ["N", 0.5, 0.8333, 0.4778], ["N", 0.5, 0.3333, 0.4778], ["N", 0.6667, 0.6667, 0.4778], ["N", 0.8333, 1.0, 0.4778], ["N", 0.6667, 0.1667, 0.4778], ["N", 0.8333, 0.5, 0.4778], ["N", 0.0, 0.8333, 0.4778], ["N", 1.0, 0.3333, 0.4778], ["Ga", 0.1667, 0.6667, 0.4357], ["Ga", 0.3333, 1.0, 0.4357], ["Ga", 0.1667, 0.1667, 0.4357], ["Ga", 0.3333, 0.5, 0.4357], ["Ga", 0.5, 0.8333, 0.4357], ["Ga", 0.5, 0.3333, 0.4357], ["Ga", 0.6667, 0.6667, 0.4357], ["Ga", 0.8333, 1.0, 0.4357], ["Ga", 0.6667, 0.1667, 0.4357], ["Ga", 0.8333, 0.5, 0.4357], ["Ga", 0.0, 0.8333, 0.4357], ["Ga", 1.0, 0.3333, 0.4357], ["N", 0.0, 0.5, 0.422], ["N", 0.1667, 0.8333, 0.422], ["N", 0.0, 0.0, 0.422], ["N", 0.1667, 0.3333, 0.422], ["N", 0.3333, 0.6667, 0.422], ["N", 0.3333, 0.1667, 0.422], ["N", 0.5, 0.5, 0.422], ["N", 0.6667, 0.8333, 0.422], ["N", 0.5, 0.0, 0.422], ["N", 0.6667, 0.3333, 0.422], ["N", 0.8333, 0.6667, 0.422], ["N", 0.8333, 0.1667, 0.422], ["Ga", 0.0, 0.5, 0.3799], ["Ga", 0.1667, 0.8333, 0.3799], ["Ga", 0.0, 0.0, 0.3799], ["Ga", 0.1667, 0.3333, 0.3799], ["Ga", 0.3333, 0.6667, 0.3799], ["Ga", 0.3333, 0.1667, 0.3799], ["Ga", 0.5, 0.5, 0.3799], ["Ga", 0.6667, 0.8333, 0.3799], ["Ga", 0.5, 0.0, 0.3799], ["Ga", 0.6667, 0.3333, 0.3799], ["Ga", 0.8333, 0.6667, 0.3799], ["Ga", 0.8333, 0.1667, 0.3799], ["N", 0.1667, 0.6667, 0.3661], ["N", 0.3333, 1.0, 0.3661], ["N", 0.1667, 0.1667, 0.3661], ["N", 0.3333, 0.5, 0.3661], ["N", 0.5, 0.8333, 0.3661], ["N", 0.5, 0.3333, 0.3661], ["N", 0.6667, 0.6667, 0.3661], ["N", 0.8333, 1.0, 0.3661], ["N", 0.6667, 0.1667, 0.3661], ["N", 0.8333, 0.5, 0.3661], ["N", 0.0, 0.8333, 0.3661], ["N", 1.0, 0.3333, 0.3661], ["H", 0.3333, 1.0, 0.3442], ["H", 0.1667, 0.1667, 0.3442], ["H", 0.3333, 0.5, 0.3442], ["H", 0.5, 0.8333, 0.3442], ["H", 0.6667, 0.6667, 0.3442], ["H", 0.6667, 0.1667, 0.3442], ["H", 0.8333, 0.5, 0.3442], ["H", 0.0, 0.8333, 0.3442], ["H", 1.0, 0.3333, 0.3442], ["Ga", 0.0009, 0.4948, 0.0015], ["Ga", 0.17, 0.8389, 0.9977], ["Ga", 0.005, 0.003, 0.0022], ["Ga", 0.1718, 0.3241, 0.9975], ["Ga", 0.3381, 0.6664, 0.9994], ["Ga", 0.3437, 0.1679, 0.0016], ["Ga", 0.4931, 0.4951, 0.0011], ["Ga", 0.6686, 0.834, 0.0069], ["Ga", 0.5118, 0.006, 0.0018], ["Ga", 0.6697, 0.3396, 0.002], ["Ga", 0.8429, 0.6706, 0.9998], ["Ga", 0.8349, 0.1719, 0.9999], ["N", 0.1701, 0.6688, 0.0111], ["N", 0.3398, 0.9983, 0.0138], ["N", 0.175, 0.1648, 0.0148], ["N", 0.3293, 0.4971, 0.0138], ["N", 0.5021, 0.8343, 0.0147], ["N", 0.5027, 0.3386, 0.0153], ["N", 0.6669, 0.6638, 0.0117], ["N", 0.8346, 0.0026, 0.0137], ["N", 0.6704, 0.1738, 0.0154], ["N", 0.8375, 0.5035, 0.0147], ["N", 0.0046, 0.8363, 0.0143], ["N", 0.0083, 0.3297, 0.0134], ["Ga", 0.1672, 0.6677, 0.0549], ["Ga", 0.3334, 0.9993, 0.0558], ["Ga", 0.1684, 0.1676, 0.0563], ["Ga", 0.3315, 0.4988, 0.0558], ["Ga", 0.4985, 0.8334, 0.057], ["Ga", 0.5001, 0.3336, 0.0568], ["Ga", 0.6669, 0.6645, 0.0563], ["Ga", 0.8351, 0.0023, 0.0567], ["Ga", 0.6672, 0.1678, 0.0567], ["Ga", 0.8339, 0.5003, 0.0563], ["Ga", 0.0014, 0.8337, 0.056], ["Ga", 0.0019, 0.3327, 0.0555], ["N", 0.0, 0.5, 0.0696], ["N", 0.1667, 0.8333, 0.0696], ["N", 0.0, 0.0, 0.0696], ["N", 0.1667, 0.3333, 0.0696], ["N", 0.3333, 0.6667, 0.0696], ["N", 0.3333, 0.1667, 0.0696], ["N", 0.5, 0.5, 0.0696], ["N", 0.6667, 0.8333, 0.0696], ["N", 0.5, 0.0, 0.0696], ["N", 0.6667, 0.3333, 0.0696], ["N", 0.8333, 0.6667, 0.0696], ["N", 0.8333, 0.1667, 0.0696], ["Ga", 0.0, 0.5, 0.1117], ["Ga", 0.1667, 0.8333, 0.1117], ["Ga", 0.0, 0.0, 0.1117], ["Ga", 0.1667, 0.3333, 0.1117], ["Ga", 0.3333, 0.6667, 0.1117], ["Ga", 0.3333, 0.1667, 0.1117], ["Ga", 0.5, 0.5, 0.1117], ["Ga", 0.6667, 0.8333, 0.1117], ["Ga", 0.5, 0.0, 0.1117], ["Ga", 0.6667, 0.3333, 0.1117], ["Ga", 0.8333, 0.6667, 0.1117], ["Ga", 0.8333, 0.1667, 0.1117], ["N", 0.1667, 0.6667, 0.1254], ["N", 0.3333, 1.0, 0.1254], ["N", 0.1667, 0.1667, 0.1254], ["N", 0.3333, 0.5, 0.1254], ["N", 0.5, 0.8333, 0.1254], ["N", 0.5, 0.3333, 0.1254], ["N", 0.6667, 0.6667, 0.1254], ["N", 0.8333, 1.0, 0.1254], ["N", 0.6667, 0.1667, 0.1254], ["N", 0.8333, 0.5, 0.1254], ["N", 0.0, 0.8333, 0.1254], ["N", 1.0, 0.3333, 0.1254], ["Ga", 0.1667, 0.6667, 0.1675], ["Ga", 0.3333, 1.0, 0.1675], ["Ga", 0.1667, 0.1667, 0.1675], ["Ga", 0.3333, 0.5, 0.1675], ["Ga", 0.5, 0.8333, 0.1675], ["Ga", 0.5, 0.3333, 0.1675], ["Ga", 0.6667, 0.6667, 0.1675], ["Ga", 0.8333, 1.0, 0.1675], ["Ga", 0.6667, 0.1667, 0.1675], ["Ga", 0.8333, 0.5, 0.1675], ["Ga", 0.0, 0.8333, 0.1675], ["Ga", 1.0, 0.3333, 0.1675], ["N", 0.0, 0.5, 0.1813], ["N", 0.1667, 0.8333, 0.1813], ["N", 0.0, 0.0, 0.1813], ["N", 0.1667, 0.3333, 0.1813], ["N", 0.3333, 0.6667, 0.1813], ["N", 0.3333, 0.1667, 0.1813], ["N", 0.5, 0.5, 0.1813], ["N", 0.6667, 0.8333, 0.1813], ["N", 0.5, 0.0, 0.1813], ["N", 0.6667, 0.3333, 0.1813], ["N", 0.8333, 0.6667, 0.1813], ["N", 0.8333, 0.1667, 0.1813], ["Ga", 0.0, 0.5, 0.2234], ["Ga", 0.1667, 0.8333, 0.2234], ["Ga", 0.0, 0.0, 0.2234], ["Ga", 0.1667, 0.3333, 0.2234], ["Ga", 0.3333, 0.6667, 0.2234], ["Ga", 0.3333, 0.1667, 0.2234], ["Ga", 0.5, 0.5, 0.2234], ["Ga", 0.6667, 0.8333, 0.2234], ["Ga", 0.5, 0.0, 0.2234], ["Ga", 0.6667, 0.3333, 0.2234], ["Ga", 0.8333, 0.6667, 0.2234], ["Ga", 0.8333, 0.1667, 0.2234], ["N", 0.1667, 0.6667, 0.2371], ["N", 0.3333, 1.0, 0.2371], ["N", 0.1667, 0.1667, 0.2371], ["N", 0.3333, 0.5, 0.2371], ["N", 0.5, 0.8333, 0.2371], ["N", 0.5, 0.3333, 0.2371], ["N", 0.6667, 0.6667, 0.2371], ["N", 0.8333, 1.0, 0.2371], ["N", 0.6667, 0.1667, 0.2371], ["N", 0.8333, 0.5, 0.2371], ["N", 0.0, 0.8333, 0.2371], ["N", 1.0, 0.3333, 0.2371], ["H", 0.3333, 1.0, 0.259], ["H", 0.1667, 0.1667, 0.259], ["H", 0.3333, 0.5, 0.259], ["H", 0.5, 0.8333, 0.259], ["H", 0.6667, 0.6667, 0.259], ["H", 0.6667, 0.1667, 0.259], ["H", 0.8333, 0.5, 0.259], ["H", 0.0, 0.8333, 0.259], ["H", 1.0, 0.3333, 0.259], ["O", 0.0276, 0.332, 0.7922], ["Sc", 0.3493, 0.982, 0.6662], ["Sc", 0.6634, 0.171, 0.6679], ["O", 0.5074, 0.0125, 0.6426], ["Sc", 0.2588, 0.7558, 0.7666], ["B", 0.8784, 0.3262, 0.9485], ["O", 0.8059, 0.1395, 0.6975], ["N", 0.376, 0.3673, 0.6999], ["O", 0.9564, 0.8346, 0.8025], ["B", 0.3207, 0.3828, 0.9417], ["Sc", 0.1352, 0.094, 0.88], ["O", 0.6868, 0.4377, 0.7548], ["O", 0.8777, 0.6881, 0.9611], ["O", 0.8115, 0.1561, 0.6411], ["O", 0.6702, 0.5561, 0.9148], ["N", 0.1672, 0.8684, 0.7504], ["O", 0.3962, 0.4265, 0.7921], ["Sc", 0.6627, 0.6855, 0.6631], ["O", 0.8209, 0.797, 0.9114], ["Sc", 0.3786, 0.0073, 0.9389], ["B", 0.9764, 0.2677, 0.8633], ["O", 0.2618, 0.6287, 0.8771], ["Sc", 0.3942, 0.0397, 0.8696], ["B", 0.1645, 0.0824, 0.6573], ["O", 0.67, 0.0646, 0.9177], ["N", 0.9946, 0.0448, 0.7482], ["N", 0.013, 0.4844, 0.6429], ["Sc", 0.009, 0.4605, 0.8233], ["Sc", 0.104, 0.8562, 0.8328], ["O", 0.7634, 0.6801, 0.8338], ["Sc", 0.3904, 0.0372, 0.7323], ["N", 0.7918, 0.3555, 0.693], ["O", 0.6058, 0.7147, 0.9373], ["N", 0.0815, 0.2466, 0.8709], ["B", 0.574, 0.0551, 0.7679], ["N", 0.3422, 0.1932, 0.8684], ["Sc", 0.1722, 0.6645, 0.6732], ["O", 0.1879, 0.8832, 0.959], ["O", 0.3081, 0.9093, 0.9034], ["O", 0.9818, 0.6655, 0.9104], ["Sc", 0.8496, 0.0274, 0.6639], ["O", 0.8781, 0.3082, 0.7367], ["Sc", 0.2333, 0.4599, 0.7821], ["Sc", 0.1165, 0.0047, 0.7744], ["B", 0.1202, 0.1349, 0.9477], ["O", 0.7014, 0.4235, 0.8715], ["O", 0.4053, 0.6859, 0.962], ["B", 0.5014, 0.5021, 0.7004], ["O", 0.0134, 0.0251, 0.963], ["O", 0.4951, 0.4993, 0.6432], ["N", 0.4565, 0.9141, 0.762], ["O", 0.2031, 0.0695, 0.8137], ["O", 0.4925, 0.7356, 0.8156], ["O", 0.8287, 0.4139, 0.8054], ["N", 0.8078, 0.1882, 0.9608], ["Sc", 0.548, 0.5904, 0.8185], ["Sc", 0.4767, 0.3004, 0.6704], ["O", 0.4413, 0.4904, 0.9591], ["Sc", 0.4383, 0.7388, 0.7191], ["O", 0.6338, 0.8261, 0.7387], ["O", 0.2266, 0.4841, 0.83], ["O", 0.2857, 0.8619, 0.8461], ["O", 0.2991, 0.1594, 0.7505], ["B", 0.1775, 0.4407, 0.7205], ["B", 0.4829, 0.6346, 0.9512], ["O", 0.6337, 0.5062, 0.6953], ["N", 0.5446, 0.1656, 0.7621], ["O", 0.1448, 0.0463, 0.6864], ["B", 0.8167, 0.7571, 0.8081], ["Sc", 0.2639, 0.4485, 0.8718], ["N", 0.2049, 0.5316, 0.6994], ["Sc", 0.8417, 0.4916, 0.6583], ["O", 0.653, 0.3673, 0.9623], ["B", 0.5357, 0.2659, 0.9472], ["O", 0.0292, 0.0198, 0.6432], ["Sc", 0.7934, 0.5203, 0.7195], ["N", 0.2009, 0.2805, 0.9578], ["B", 0.0346, 0.7905, 0.7414], ["B", 0.8308, 0.2703, 0.7085], ["O", 0.9812, 0.6431, 0.6882], ["Sc", 0.3277, 0.4962, 0.6669], ["Sc", 0.9834, 0.8111, 0.67], ["O", 0.6935, 0.8606, 0.6429], ["O", 0.4122, 0.183, 0.9637], ["Sc", 0.9439, 0.1926, 0.7604], ["N", 0.4791, 0.1387, 0.693], ["O", 0.7141, 0.7484, 0.7901], ["O", 0.3266, 0.6277, 0.7546], ["O", 0.1724, 0.6499, 0.8017], ["N", 0.829, 0.6684, 0.645], ["N", 0.1502, 0.3434, 0.7406], ["N", 0.3006, 0.1466, 0.6452], ["Sc", 0.8631, 0.6672, 0.8724], ["O", 0.3444, 0.4008, 0.9132], ["O", 0.3178, 0.6555, 0.6453], ["Sc", 0.7126, 0.2263, 0.8926], ["O", 0.589, 0.1336, 0.8581], ["Sc", 0.1961, 0.1992, 0.7202], ["O", 0.5491, 0.013, 0.9619], ["O", 0.1461, 0.0818, 0.9231], ["O", 0.1595, 0.8256, 0.6464], ["O", 0.3272, 0.8346, 0.6986], ["Sc", 0.6884, 0.3158, 0.8362], ["Sc", 0.7541, 0.3034, 0.7695], ["N", 0.0517, 0.8816, 0.8726], ["N", 0.5048, 0.6308, 0.6949], ["Sc", 0.0107, 0.852, 0.9312], ["Sc", 0.491, 0.3163, 0.7688], ["N", 0.7131, 0.0846, 0.7778], ["O", 0.5277, 0.3069, 0.8126], ["N", 0.5319, 0.2264, 0.9183], ["O", 0.6513, 0.3256, 0.6428], ["O", 0.8349, 0.8582, 0.6882], ["O", 0.4503, 0.4726, 0.855], ["Sc", 0.8265, 0.8631, 0.7316], ["B", 0.6989, 0.69, 0.9212], ["Sc", 0.344, 0.266, 0.8279], ["Sc", 0.5073, 0.3718, 0.8899], ["Sc", 0.6093, 0.8632, 0.7793], ["Sc", 0.3156, 0.6981, 0.8342], ["O", 0.0099, 0.6388, 0.8502], ["O", 0.8542, 0.3566, 0.9214], ["Sc", 0.8269, 0.5219, 0.9352], ["Sc", 0.1564, 0.7322, 0.8841], ["B", 0.0665, 0.3993, 0.6458], ["N", 0.8847, 0.3084, 0.8572], ["B", 0.6789, 0.0855, 0.946], ["N", 0.1387, 0.3325, 0.6452], ["N", 0.8991, 0.7234, 0.7371], ["O", 0.9546, 0.4529, 0.9633]]}, "structure_after_r2scan": {"lattice_angstrom": [[9.567, 5.524, 0.0], [-9.567, 5.524, 0.0], [0.0, 0.0, 46.512]], "sites_fractional": [["Ga", 0.0011, 0.4988, 0.6011], ["Ga", 0.1632, 0.8311, 0.6051], ["Ga", 0.0028, 0.0022, 0.6017], ["Ga", 0.1624, 0.3297, 0.6033], ["Ga", 0.3309, 0.6655, 0.605], ["Ga", 0.3269, 0.1634, 0.6045], ["Ga", 0.497, 0.499, 0.6031], ["Ga", 0.6674, 0.8378, 0.603], ["Ga", 0.499, 0.9994, 0.6028], ["Ga", 0.6596, 0.3293, 0.602], ["Ga", 0.8307, 0.6699, 0.6053], ["Ga", 0.8294, 0.1667, 0.6015], ["N", 0.1669, 0.6689, 0.5896], ["N", 0.3293, 0.9971, 0.5901], ["N", 0.1659, 0.168, 0.5886], ["N", 0.3297, 0.4989, 0.5898], ["N", 0.4978, 0.8316, 0.59], ["N", 0.4939, 0.3305, 0.5896], ["N", 0.6643, 0.6677, 0.5897], ["N", 0.8355, 0.0014, 0.5889], ["N", 0.6629, 0.1659, 0.5882], ["N", 0.8308, 0.5, 0.5904], ["N", 0.9996, 0.8333, 0.59], ["N", 0.9973, 0.3308, 0.5878], ["Ga", 0.1677, 0.668, 0.5477], ["Ga", 0.3324, 0.9995, 0.5481], ["Ga", 0.1671, 0.1675, 0.5472], ["Ga", 0.3328, 0.5001, 0.548], ["Ga", 0.4994, 0.8327, 0.5479], ["Ga", 0.4985, 0.3327, 0.5477], ["Ga", 0.6666, 0.6668, 0.5479], ["Ga", 0.8338, 0.0001, 0.5472], ["Ga", 0.666, 0.1665, 0.5469], ["Ga", 0.8329, 0.5004, 0.5479], ["Ga", 0.0002, 0.8328, 0.5479], ["Ga", 0.0, 0.3328, 0.5468], ["N", 0.0, 0.5, 0.5336], ["N", 0.1667, 0.8333, 0.5336], ["N", 0.0, 0.0, 0.5336], ["N", 0.1667, 0.3333, 0.5336], ["N", 0.3333, 0.6667, 0.5336], ["N", 0.3333, 0.1667, 0.5336], ["N", 0.5, 0.5, 0.5336], ["N", 0.6667, 0.8333, 0.5336], ["N", 0.5, 0.0, 0.5336], ["N", 0.6667, 0.3333, 0.5336], ["N", 0.8333, 0.6667, 0.5336], ["N", 0.8333, 0.1667, 0.5336], ["Ga", 0.0, 0.5, 0.4916], ["Ga", 0.1667, 0.8333, 0.4916], ["Ga", 0.0, 0.0, 0.4916], ["Ga", 0.1667, 0.3333, 0.4916], ["Ga", 0.3333, 0.6667, 0.4916], ["Ga", 0.3333, 0.1667, 0.4916], ["Ga", 0.5, 0.5, 0.4916], ["Ga", 0.6667, 0.8333, 0.4916], ["Ga", 0.5, 0.0, 0.4916], ["Ga", 0.6667, 0.3333, 0.4916], ["Ga", 0.8333, 0.6667, 0.4916], ["Ga", 0.8333, 0.1667, 0.4916], ["N", 0.1667, 0.6667, 0.4778], ["N", 0.3333, 1.0, 0.4778], ["N", 0.1667, 0.1667, 0.4778], ["N", 0.3333, 0.5, 0.4778], ["N", 0.5, 0.8333, 0.4778], ["N", 0.5, 0.3333, 0.4778], ["N", 0.6667, 0.6667, 0.4778], ["N", 0.8333, 1.0, 0.4778], ["N", 0.6667, 0.1667, 0.4778], ["N", 0.8333, 0.5, 0.4778], ["N", 0.0, 0.8333, 0.4778], ["N", 1.0, 0.3333, 0.4778], ["Ga", 0.1667, 0.6667, 0.4357], ["Ga", 0.3333, 1.0, 0.4357], ["Ga", 0.1667, 0.1667, 0.4357], ["Ga", 0.3333, 0.5, 0.4357], ["Ga", 0.5, 0.8333, 0.4357], ["Ga", 0.5, 0.3333, 0.4357], ["Ga", 0.6667, 0.6667, 0.4357], ["Ga", 0.8333, 1.0, 0.4357], ["Ga", 0.6667, 0.1667, 0.4357], ["Ga", 0.8333, 0.5, 0.4357], ["Ga", 0.0, 0.8333, 0.4357], ["Ga", 1.0, 0.3333, 0.4357], ["N", 0.0, 0.5, 0.422], ["N", 0.1667, 0.8333, 0.422], ["N", 0.0, 0.0, 0.422], ["N", 0.1667, 0.3333, 0.422], ["N", 0.3333, 0.6667, 0.422], ["N", 0.3333, 0.1667, 0.422], ["N", 0.5, 0.5, 0.422], ["N", 0.6667, 0.8333, 0.422], ["N", 0.5, 0.0, 0.422], ["N", 0.6667, 0.3333, 0.422], ["N", 0.8333, 0.6667, 0.422], ["N", 0.8333, 0.1667, 0.422], ["Ga", 0.0, 0.5, 0.3799], ["Ga", 0.1667, 0.8333, 0.3799], ["Ga", 0.0, 0.0, 0.3799], ["Ga", 0.1667, 0.3333, 0.3799], ["Ga", 0.3333, 0.6667, 0.3799], ["Ga", 0.3333, 0.1667, 0.3799], ["Ga", 0.5, 0.5, 0.3799], ["Ga", 0.6667, 0.8333, 0.3799], ["Ga", 0.5, 0.0, 0.3799], ["Ga", 0.6667, 0.3333, 0.3799], ["Ga", 0.8333, 0.6667, 0.3799], ["Ga", 0.8333, 0.1667, 0.3799], ["N", 0.1667, 0.6667, 0.3661], ["N", 0.3333, 1.0, 0.3661], ["N", 0.1667, 0.1667, 0.3661], ["N", 0.3333, 0.5, 0.3661], ["N", 0.5, 0.8333, 0.3661], ["N", 0.5, 0.3333, 0.3661], ["N", 0.6667, 0.6667, 0.3661], ["N", 0.8333, 1.0, 0.3661], ["N", 0.6667, 0.1667, 0.3661], ["N", 0.8333, 0.5, 0.3661], ["N", 0.0, 0.8333, 0.3661], ["N", 1.0, 0.3333, 0.3661], ["H", 0.3333, 1.0, 0.3442], ["H", 0.1667, 0.1667, 0.3442], ["H", 0.3333, 0.5, 0.3442], ["H", 0.5, 0.8333, 0.3442], ["H", 0.6667, 0.6667, 0.3442], ["H", 0.6667, 0.1667, 0.3442], ["H", 0.8333, 0.5, 0.3442], ["H", 0.0, 0.8333, 0.3442], ["H", 1.0, 0.3333, 0.3442], ["Ga", 0.9995, 0.4947, 0.0006], ["Ga", 0.1684, 0.8391, 0.9978], ["Ga", 0.0042, 0.003, 0.0016], ["Ga", 0.1706, 0.3238, 0.9968], ["Ga", 0.3359, 0.6653, 0.9991], ["Ga", 0.3423, 0.1674, 0.0009], ["Ga", 0.492, 0.4943, 0.0003], ["Ga", 0.668, 0.8338, 0.0058], ["Ga", 0.5119, 0.0058, 0.0016], ["Ga", 0.6679, 0.339, 0.0007], ["Ga", 0.8417, 0.6704, 0.9992], ["Ga", 0.8344, 0.1728, 0.9991], ["N", 0.1686, 0.6682, 0.0112], ["N", 0.3402, 0.9989, 0.0138], ["N", 0.1743, 0.165, 0.0146], ["N", 0.3287, 0.4965, 0.0136], ["N", 0.5011, 0.833, 0.0145], ["N", 0.5019, 0.3383, 0.0149], ["N", 0.6655, 0.6635, 0.0118], ["N", 0.8335, 0.0027, 0.0136], ["N", 0.6703, 0.1746, 0.0152], ["N", 0.8359, 0.5026, 0.0143], ["N", 0.0029, 0.8363, 0.0144], ["N", 0.0076, 0.3302, 0.0132], ["Ga", 0.1669, 0.6674, 0.0546], ["Ga", 0.3336, 0.9996, 0.0556], ["Ga", 0.1684, 0.1676, 0.0559], ["Ga", 0.3313, 0.4986, 0.0554], ["Ga", 0.4985, 0.8332, 0.0566], ["Ga", 0.5001, 0.3337, 0.0563], ["Ga", 0.6666, 0.6644, 0.0558], ["Ga", 0.8347, 0.0022, 0.0563], ["Ga", 0.6673, 0.1682, 0.0563], ["Ga", 0.8335, 0.5, 0.0558], ["Ga", 0.001, 0.8337, 0.0558], ["Ga", 0.0019, 0.3327, 0.0552], ["N", 0.0, 0.5, 0.0696], ["N", 0.1667, 0.8333, 0.0696], ["N", 0.0, 0.0, 0.0696], ["N", 0.1667, 0.3333, 0.0696], ["N", 0.3333, 0.6667, 0.0696], ["N", 0.3333, 0.1667, 0.0696], ["N", 0.5, 0.5, 0.0696], ["N", 0.6667, 0.8333, 0.0696], ["N", 0.5, 0.0, 0.0696], ["N", 0.6667, 0.3333, 0.0696], ["N", 0.8333, 0.6667, 0.0696], ["N", 0.8333, 0.1667, 0.0696], ["Ga", 0.0, 0.5, 0.1117], ["Ga", 0.1667, 0.8333, 0.1117], ["Ga", 0.0, 0.0, 0.1117], ["Ga", 0.1667, 0.3333, 0.1117], ["Ga", 0.3333, 0.6667, 0.1117], ["Ga", 0.3333, 0.1667, 0.1117], ["Ga", 0.5, 0.5, 0.1117], ["Ga", 0.6667, 0.8333, 0.1117], ["Ga", 0.5, 0.0, 0.1117], ["Ga", 0.6667, 0.3333, 0.1117], ["Ga", 0.8333, 0.6667, 0.1117], ["Ga", 0.8333, 0.1667, 0.1117], ["N", 0.1667, 0.6667, 0.1254], ["N", 0.3333, 1.0, 0.1254], ["N", 0.1667, 0.1667, 0.1254], ["N", 0.3333, 0.5, 0.1254], ["N", 0.5, 0.8333, 0.1254], ["N", 0.5, 0.3333, 0.1254], ["N", 0.6667, 0.6667, 0.1254], ["N", 0.8333, 1.0, 0.1254], ["N", 0.6667, 0.1667, 0.1254], ["N", 0.8333, 0.5, 0.1254], ["N", 0.0, 0.8333, 0.1254], ["N", 1.0, 0.3333, 0.1254], ["Ga", 0.1667, 0.6667, 0.1675], ["Ga", 0.3333, 1.0, 0.1675], ["Ga", 0.1667, 0.1667, 0.1675], ["Ga", 0.3333, 0.5, 0.1675], ["Ga", 0.5, 0.8333, 0.1675], ["Ga", 0.5, 0.3333, 0.1675], ["Ga", 0.6667, 0.6667, 0.1675], ["Ga", 0.8333, 1.0, 0.1675], ["Ga", 0.6667, 0.1667, 0.1675], ["Ga", 0.8333, 0.5, 0.1675], ["Ga", 0.0, 0.8333, 0.1675], ["Ga", 1.0, 0.3333, 0.1675], ["N", 0.0, 0.5, 0.1813], ["N", 0.1667, 0.8333, 0.1813], ["N", 0.0, 0.0, 0.1813], ["N", 0.1667, 0.3333, 0.1813], ["N", 0.3333, 0.6667, 0.1813], ["N", 0.3333, 0.1667, 0.1813], ["N", 0.5, 0.5, 0.1813], ["N", 0.6667, 0.8333, 0.1813], ["N", 0.5, 0.0, 0.1813], ["N", 0.6667, 0.3333, 0.1813], ["N", 0.8333, 0.6667, 0.1813], ["N", 0.8333, 0.1667, 0.1813], ["Ga", 0.0, 0.5, 0.2234], ["Ga", 0.1667, 0.8333, 0.2234], ["Ga", 0.0, 0.0, 0.2234], ["Ga", 0.1667, 0.3333, 0.2234], ["Ga", 0.3333, 0.6667, 0.2234], ["Ga", 0.3333, 0.1667, 0.2234], ["Ga", 0.5, 0.5, 0.2234], ["Ga", 0.6667, 0.8333, 0.2234], ["Ga", 0.5, 0.0, 0.2234], ["Ga", 0.6667, 0.3333, 0.2234], ["Ga", 0.8333, 0.6667, 0.2234], ["Ga", 0.8333, 0.1667, 0.2234], ["N", 0.1667, 0.6667, 0.2371], ["N", 0.3333, 1.0, 0.2371], ["N", 0.1667, 0.1667, 0.2371], ["N", 0.3333, 0.5, 0.2371], ["N", 0.5, 0.8333, 0.2371], ["N", 0.5, 0.3333, 0.2371], ["N", 0.6667, 0.6667, 0.2371], ["N", 0.8333, 1.0, 0.2371], ["N", 0.6667, 0.1667, 0.2371], ["N", 0.8333, 0.5, 0.2371], ["N", 0.0, 0.8333, 0.2371], ["N", 1.0, 0.3333, 0.2371], ["H", 0.3333, 1.0, 0.259], ["H", 0.1667, 0.1667, 0.259], ["H", 0.3333, 0.5, 0.259], ["H", 0.5, 0.8333, 0.259], ["H", 0.6667, 0.6667, 0.259], ["H", 0.6667, 0.1667, 0.259], ["H", 0.8333, 0.5, 0.259], ["H", 0.0, 0.8333, 0.259], ["H", 1.0, 0.3333, 0.259], ["O", 0.0235, 0.3477, 0.7902], ["Sc", 0.3471, 0.9792, 0.6662], ["Sc", 0.6627, 0.1687, 0.6676], ["O", 0.5044, 0.0116, 0.642], ["Sc", 0.2583, 0.7651, 0.7685], ["B", 0.8767, 0.3288, 0.948], ["O", 0.8075, 0.1423, 0.6975], ["N", 0.3744, 0.3655, 0.6992], ["O", 0.9582, 0.8295, 0.801], ["B", 0.3151, 0.3839, 0.941], ["Sc", 0.1277, 0.0943, 0.8782], ["O", 0.6921, 0.4461, 0.7549], ["O", 0.8728, 0.6879, 0.9609], ["O", 0.8098, 0.1537, 0.6406], ["O", 0.6658, 0.5598, 0.9151], ["N", 0.1675, 0.8699, 0.7487], ["O", 0.3975, 0.4247, 0.792], ["Sc", 0.662, 0.6878, 0.6641], ["O", 0.8179, 0.8016, 0.9126], ["Sc", 0.3766, 0.0048, 0.9398], ["B", 0.9727, 0.2712, 0.862], ["O", 0.26, 0.6291, 0.8766], ["Sc", 0.3928, 0.0461, 0.8725], ["B", 0.1624, 0.0796, 0.657], ["O", 0.6669, 0.0648, 0.9175], ["N", 0.9914, 0.0442, 0.7481], ["N", 0.0111, 0.481, 0.6422], ["Sc", 0.0096, 0.4746, 0.8232], ["Sc", 0.1092, 0.8501, 0.8311], ["O", 0.7619, 0.6823, 0.8325], ["Sc", 0.3922, 0.0402, 0.732], ["N", 0.7867, 0.3528, 0.6919], ["O", 0.6022, 0.7172, 0.9385], ["N", 0.0806, 0.2506, 0.8677], ["B", 0.5775, 0.0612, 0.7671], ["N", 0.3377, 0.1963, 0.8681], ["Sc", 0.172, 0.663, 0.673], ["O", 0.1842, 0.885, 0.9598], ["O", 0.2939, 0.9089, 0.9054], ["O", 0.9788, 0.6713, 0.9105], ["Sc", 0.8513, 0.0281, 0.6642], ["O", 0.878, 0.3163, 0.736], ["Sc", 0.2316, 0.4536, 0.7809], ["Sc", 0.1151, 0.0032, 0.7739], ["B", 0.1136, 0.1358, 0.9468], ["O", 0.6936, 0.4199, 0.8723], ["O", 0.3936, 0.6805, 0.9611], ["B", 0.4997, 0.5005, 0.7007], ["O", 0.0096, 0.0257, 0.9628], ["O", 0.4947, 0.5011, 0.6428], ["N", 0.457, 0.9188, 0.7629], ["O", 0.2059, 0.0664, 0.813], ["O", 0.4947, 0.7403, 0.8156], ["O", 0.8284, 0.4232, 0.806], ["N", 0.8076, 0.1904, 0.9601], ["Sc", 0.5487, 0.5947, 0.8178], ["Sc", 0.4768, 0.2996, 0.6703], ["O", 0.4377, 0.4904, 0.9589], ["Sc", 0.4289, 0.7315, 0.7199], ["O", 0.6238, 0.8211, 0.7393], ["O", 0.2247, 0.4975, 0.8277], ["O", 0.2881, 0.8673, 0.8496], ["O", 0.3003, 0.1596, 0.7501], ["B", 0.1746, 0.438, 0.7201], ["B", 0.4771, 0.6337, 0.9512], ["O", 0.632, 0.5051, 0.6953], ["N", 0.5526, 0.1729, 0.7594], ["O", 0.1417, 0.0416, 0.686], ["B", 0.8183, 0.7585, 0.8068], ["Sc", 0.2612, 0.4508, 0.8696], ["N", 0.2042, 0.5301, 0.6992], ["Sc", 0.8413, 0.4908, 0.658], ["O", 0.6488, 0.365, 0.9613], ["B", 0.5299, 0.2629, 0.9463], ["O", 0.0272, 0.019, 0.6429], ["Sc", 0.793, 0.5173, 0.7189], ["N", 0.1953, 0.2813, 0.9571], ["B", 0.037, 0.7952, 0.7385], ["B", 0.8286, 0.2723, 0.7082], ["O", 0.9823, 0.6348, 0.6873], ["Sc", 0.327, 0.4942, 0.6669], ["Sc", 0.9801, 0.808, 0.6737], ["O", 0.6955, 0.8605, 0.6423], ["O", 0.4068, 0.1819, 0.9633], ["Sc", 0.9403, 0.1946, 0.7598], ["N", 0.4768, 0.1376, 0.6924], ["O", 0.7189, 0.7553, 0.7885], ["O", 0.3104, 0.6251, 0.7564], ["O", 0.1698, 0.6909, 0.8058], ["N", 0.8302, 0.6706, 0.6457], ["N", 0.1484, 0.3392, 0.7399], ["N", 0.2987, 0.1446, 0.6449], ["Sc", 0.8657, 0.6811, 0.8713], ["O", 0.3393, 0.405, 0.9128], ["O", 0.3164, 0.6524, 0.6446], ["Sc", 0.7105, 0.2272, 0.8918], ["O", 0.5838, 0.1339, 0.8584], ["Sc", 0.1967, 0.1972, 0.7199], ["O", 0.5497, 0.0112, 0.9621], ["O", 0.1343, 0.0831, 0.9218], ["O", 0.1567, 0.824, 0.6464], ["O", 0.3286, 0.8318, 0.6978], ["Sc", 0.6872, 0.3181, 0.8363], ["Sc", 0.7587, 0.3098, 0.77], ["N", 0.0436, 0.8826, 0.8702], ["N", 0.5021, 0.6289, 0.6952], ["Sc", 0.0086, 0.8553, 0.9309], ["Sc", 0.4943, 0.3184, 0.7677], ["N", 0.7175, 0.0903, 0.7764], ["O", 0.5288, 0.2994, 0.8111], ["N", 0.522, 0.2189, 0.9176], ["O", 0.6499, 0.3237, 0.6422], ["O", 0.8287, 0.8612, 0.6885], ["O", 0.4489, 0.474, 0.8537], ["Sc", 0.8191, 0.8616, 0.7325], ["B", 0.6964, 0.6933, 0.9222], ["Sc", 0.3474, 0.2621, 0.8265], ["Sc", 0.5027, 0.3755, 0.889], ["Sc", 0.6098, 0.8708, 0.7797], ["Sc", 0.3205, 0.7097, 0.8347], ["O", 0.0054, 0.6386, 0.8514], ["O", 0.8507, 0.3594, 0.921], ["Sc", 0.8228, 0.5246, 0.9338], ["Sc", 0.1545, 0.7314, 0.8845], ["B", 0.0629, 0.3948, 0.6458], ["N", 0.8793, 0.3101, 0.8562], ["B", 0.6783, 0.0865, 0.9457], ["N", 0.1373, 0.3303, 0.6446], ["N", 0.9051, 0.7318, 0.7305], ["O", 0.9559, 0.4555, 0.9626]]}, "definitions": "The barrier for holes is the channel's valence edge less the insulator's, and that for electrons is the insulator's conduction edge less the channel's. By our own rule, the glass's valence edge passes over one filled level for every 20 anions, which in oxides usually puts it 0.2 to 0.7 eV under the highest, and with nitrogen can put it further. Its conduction edge passes over up to as many empty levels that are spread over fewer than ten atoms.", "run_times": ["r²SCAN and HSE06 on the channel's crystal (4 atoms): 11 s on 16 vCPUs (Intel Xeon).", "melt, quench and vibrations of the glass with PET-MAD, 6 runs (115 atoms): 2,608 to 4,365 s each on 4 vCPUs (AMD EPYC).", "r²SCAN relaxation of the glass in the DFT code, 6 runs (115 atoms): 144 to 782 s each on 16 vCPUs (AMD EPYC, Intel Xeon).", "levels of the glass in the DFT code, once with HSE06 and twice with dielectric-dependent PBE0, 6 runs (115 atoms): 249 to 501 s each on 16 vCPUs (AMD EPYC, Intel Xeon).", "melt and quench of the insulator on the channel with PET-MAD, 10 runs (298 atoms): 774 to 1,953 s each on 16 vCPUs (AMD EPYC, Intel Xeon).", "r²SCAN relaxation of the stack in the DFT code, 10 runs (388 atoms): 407 to 899 s each on 16 vCPUs (AMD EPYC, Intel Xeon)."]}